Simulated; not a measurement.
{"formula": "C11H10BF2IN2", "space_group": "P-1", "property": "Bader charges", "method": {"name": "r²SCAN+rVV10, with Bader's analysis of the density", "program": "our DFT code", "known_error": "In our tests on over 100 crystals, our DFT code's and VASP's mean charges of an element differed by 0.01 e in the median, and by about 0.3 e at most, in perchlorates, where our DFT code's match a calculation with all the electrons."}, "notes": ["Sites are numbered by element in the order of the structure's list, and are given only where an element's atoms differ by 0.05 e or more.", "A Bader charge is not an oxidation state: in a salt it's usually smaller, and in an alloy it also counts how the atoms share the space.", "Our own script averages the atoms' charges, and gives any maximum of the density on a bond between two like atoms of a non-metal or metalloid to those atoms.", "The values leave out spin–orbit coupling."], "caution": "The crystal's structure or ground state is in some doubt; see the notes after the results.", "structure": {"cell": {"a": 7.241, "b": 8.464, "c": 9.979, "alpha": 95.06, "beta": 93.26, "gamma": 113.36}, "sites": [["C", "2i", 0.0104, 0.1853, 0.3082], ["C", "2i", 0.021, 0.7294, 0.7993], ["C", "2i", 0.0642, 0.448, 0.2427], ["C", "2i", 0.149, 0.4674, 0.3762], ["C", "2i", 0.2597, 0.6172, 0.465], ["C", "2i", 0.3417, 0.6085, 0.59], ["C", "2i", 0.4193, 0.4821, 0.7561], ["C", "2i", 0.4239, 0.3427, 0.8342], ["C", "2i", 0.477, 0.0681, 0.3116], ["C", "2i", 0.4628, 0.7436, 0.693], ["C", "2i", 0.489, 0.3373, 0.2045], ["H", "2i", 0.0347, 0.9515, 0.6854], ["H", "2i", 0.0664, 0.5517, 0.1863], ["H", "2i", 0.2814, 0.7418, 0.4334], ["H", "2i", 0.279, 0.279, 0.8757], ["H", "2i", 0.3164, 0.0041, 0.3255], ["H", "2i", 0.3955, 0.2754, 0.111], ["H", "2i", 0.4473, 0.2428, 0.7697], ["H", "2i", 0.4366, 0.9581, 0.6066], ["H", "2i", 0.5035, 0.0092, 0.2166], ["H", "2i", 0.4563, 0.6047, 0.0827], ["B", "2i", 0.1752, 0.2708, 0.5568], ["N", "2i", 0.1129, 0.3048, 0.414], ["N", "2i", 0.3177, 0.4496, 0.6327], ["I", "2i", 0.1672, 0.8467, 0.9889], ["F", "2i", 0.0048, 0.1989, 0.6277], ["F", "2i", 0.2694, 0.1563, 0.5464]], "relaxed_in": "r²SCAN+rVV10", "starting_structure": "a measured one from the Crystallography Open Database"}, "values": {"mean_charges_e": {"C": 0.14, "H": 0.07, "B": 2.43, "N": -1.53, "I": 0.13, "F": -0.86}, "charges_of_unlike_sites_e": {"C1": 0.49, "C2": -0.26, "C3": -0.01, "C4": 0.41, "C5": 0.01, "C6": 0.41, "C7": 0.51, "C8": -0.02, "C9": -0.02, "C10": 0.0, "C11": -0.03, "H1": 0.15, "H2": 0.1, "H3": 0.12, "H4": 0.05, "H5": 0.07, "H6": 0.07, "H7": 0.06, "H8": 0.05, "H9": 0.02, "H10": 0.04}, "mean_basin_volumes_Å3": {"C": 9.8, "H": 6.5, "B": 1.2, "N": 11.7, "I": 47.7, "F": 15.4}}, "ground_state": {"method": "r²SCAN+rVV10", "program": "our DFT code", "energy_above_hull_meV_per_atom": 215, "magnetic_order": "none"}, "notes_on_the_results": {"notes": ["The remaining notes are on the crystal's structure and ground state.", "Its volume ends 5% smaller than in the measured structure from which it began. The calculation leaves out thermal and zero-point expansion.", "In our tests on crystals of molecules, so narrow a gap in r²SCAN+rVV10 was typically 25 to 40% narrower than HSE06's, which may itself be too narrow."]}, "run_times": {"this_property": ["Our DFT code, r²SCAN+rVV10 single point with Bader charges (54 atoms, 75 k-points): 30 s on 16 vCPUs (AMD EPYC)."]}}